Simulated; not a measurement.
{"formula": "Cs2PtI4Br2", "space_group": "I4/mmm", "property": "refractive index and optical absorption", "method": {"name": "r²SCAN+rVV10 by independent particles, moved to HSE06's gap, without excitons, local fields, phonons or spin–orbit coupling", "program": "dft", "known_error": "In our tests on 54 crystals with direct gaps over 1.2 eV, it missed the refractive index measured below the gap by 3% on average, while Abbe numbers were about a quarter too high, and absorption near the edge was often only half the measured."}, "notes": ["The onsets share the error of HSE06's gap. In our tests on nine compounds of Pd, Pt or Ir without moments, none an oxide, fluoride or chloride, HSE06 missed the measured gap by 0.3 eV on average, either way.", "Coordinates of k are in the reciprocal axes of the conventional cell."], "caution": "Some of these results are doubtful; see the notes after them.", "structure": {"cell": {"a": 7.841, "c": 11.176}, "sites": [["Cs", "4d", 0, 0.5, 0.25], ["Pt", "2a", 0, 0, 0], ["I", "8h", 0.2425, 0.2425, 0], ["Br", "4e", 0, 0, 0.2239]], "relaxed_in": "r²SCAN+rVV10", "starting_structure": "a calculated one from the Alexandria database"}, "values": {"refractive_index_at_long_wavelengths": 2.3, "electronic_permittivity": 5.31, "refractive_index_at_589_nm": 2.86, "refractive_index_at_589_nm_by_polarisation": {"across c": 3.05, "along c": 2.43}, "birefringence_at_long_wavelengths": 0.237, "birefringence_at_589_nm": 0.625, "abbe_number": null, "onset_of_direct_absorption_at_1_per_μm_eV": 1.87, "onset_above_band_gap_eV": 0.81, "onset_of_direct_absorption_at_10_per_μm_eV": 2.3, "direct_absorption_at_589_nm_per_μm": 4.9, "efficiency_of_an_ideal_solar_cell_0.5_μm_thick_by_direct_absorption_percent": 12.2}, "ground_state": {"method": "r²SCAN+rVV10", "program": "dft", "energy_above_hull_meV_per_atom": 9, "magnetic_order": "none"}, "notes_on_the_results": {"notes": ["Every transition is moved up by 0.64 eV, which makes the least direct gap 1.19 eV, as in HSE06. The band gap in HSE06 is 1.06 eV, and without phonons nothing is absorbed between the two.", "The transition across r²SCAN+rVV10's least direct gap, at the zone-boundary point k = (0, 0, 1), is forbidden or nearly so: its Kane energy 2|p|²/m is under 0.01 eV. The first transition at that point whose mean Kane energy is 1 eV or more lies 0.67 eV higher.", "Direct absorption that is under 1 per μm, but can still matter in a thick piece, begins at the least direct gap of 1.19 eV.", "Some polarisation reaches 1 per μm at 1.86 eV, and at 2.23 eV all of them do, a spread of 0.36 eV. By axis, it is first reached at 1.86 eV across c and 2.23 eV along c.", "Up to 8 eV, the mean ε₂, smoothed by 0.1 eV, has peaks of 6.6 at 2.5 eV and 4.1 at 4.9 eV.", "Light of 589 nm lies above the direct gap, so the index there is the real part of a complex one, which we haven't tested and which can change fast with the wavelength. The mean index doesn't rise from 656 nm to 486, where it is 2.78 and 2.63, so it has no Abbe number.", "Sunlight (AM1.5G) offers 45.3 mA/cm² above the band gap of 1.06 eV, of which a film 500 nm thick on a mirror, with no reflection at its front, absorbs 17.8 by direct transitions. With only the radiative loss of a perfect absorber with that gap, a film's efficiency would be 12.2%. That is as uncertain as the absorption near the edge.", "The shift exceeds the gap that it corrects, so the strength of the absorption near the edge is uncertain. If p, d or f levels of Pt and I form a band edge, spin–orbit coupling mixes them, which can brighten a weak or forbidden transition, though not one that parity forbids, and can shrink the spread between polarisations.", "Spin–orbit coupling, which is left out, widens the least direct gap by 0.05 eV, and may move the onsets by as much.", "The remaining notes are on the crystal's structure and ground state.", "In r²SCAN+rVV10, a gap as narrow as this crystal's is often half the real one, or less."]}, "run_times": {"this_property": ["HSE06 single point with band energies (9 atoms, 75 k-points, bands at 4 k-points): 23 s on 16 vCPUs (AMD EPYC).", "r²SCAN+rVV10 single point with independent-particle optics (9 atoms, 5×5×5 k-mesh, 122 bands, k·p interpolation between the k-points): 2.6 min on 4 vCPUs (Intel Xeon).", "r²SCAN+rVV10 single point with independent-particle optics (9 atoms, 5×5×5 k-mesh, 1 k-point for the optics, 22 empty bands): 57 s on 4 vCPUs (Intel Xeon).", "Together these used 20 vCPU-minutes."]}}